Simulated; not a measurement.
{"material": "amorphous Zn₅₇Mg₂₈W₈Ga₇ oxide", "family": "amorphous oxide semiconductors", "design": {"base": "Zn", "second": "W", "second_percent": 8, "third": "Ga", "third_percent": 7, "fourth": "Mg", "fourth_percent": 28}, "nominal_atomic_percent": {"Ga": 3.19, "Mg": 12.76, "O": 54.44, "W": 3.64, "Zn": 25.97}, "method": "One cell of this glass, which learned potentials quenched from the melt and DFT then relaxed. One cell's values scatter about the glass's. Springs kept the hot anions from pairing. So fast a quench leaves more disorder than a real glass has, and the composition may really crystallise or unmix. VASP then calculated the cells in r²SCAN+rVV10 at one k-point, without spin. A cell counts as relaxed if no force is over 0.15 eV/Å. A learned potential proposes how the ions follow a strain or a field, and directions in which it slides are pinned. That can leave one cell's modulus a fifth too high. The moduli are Voigt's averages, an upper bound. Neighbours are counted within 1.32 times the cation's usual distance to its three nearest anions, and their means are over the cations. The mean bond length averages each kind of bond's median. The formation energy is from the elements' crystals and molecules, whose runs had their own cutoff and k-meshes, with no correction. The electrons' responses are plain r²SCAN's. The spectrum is of independent electrons on a finer mesh, with the empty bands raised by HSE06's shift. Tauc's line is fitted where α is 30,000 to 200,000 per cm, and no gap is given where it ends well below the cells' lowest transitions. The index is at 633 nm, from ε∞ in a finite field, with that spectrum's dispersion.", "check_against_measurements": {"summary": "Against measurements on dense films and bulk glasses of oxides and oxynitrides, this method's mean error, and its root-mean-square error in a change, were: density 1% low and 5% (45 cases); Young's modulus 18% low and 21% (29 cases); index 1% high and 3% (34 cases); dielectric constant κ 3% low and 37% (76 cases); Tauc gap 13% low and 23% (31 cases, and 1 with no value). Over amorphous materials of all sorts, they were 1% high and 2% for 50 bond lengths, and 1% high and 13% for 53 coordination numbers. No formation energy or thermal conductivity was compared.", "properties": {"density": {"bar": "met", "least_change_taken_as_resolved": "12%"}, "Young's modulus": {"bar": "missed, with an error in a change of 21% (23% among films), against a bar of 11% and 64% for predicting no change", "least_change_taken_as_resolved": "26%"}, "refractive index": {"bar": "missed, with an error in a change of 4.1% among films, against a bar of 3.5% and 19% for predicting no change", "least_change_taken_as_resolved": "7%"}, "dielectric constant κ": {"bar": "missed, with an error in a change of 37% (45% among films), against a bar of 15% and 90% for predicting no change", "least_change_taken_as_resolved": "57%"}, "mean bond length": {"bar": "missed, with an error in a change of 2.7% among films, against a bar of 2% and 22% for predicting no change", "least_change_taken_as_resolved": "4%"}, "mean coordination number": {"bar": "missed, with an error in a change of 13% (15% among films), against a bar of 10% and 69% for predicting no change", "least_change_taken_as_resolved": "17%"}}}, "atoms_in_the_cell": {"Ga": 4, "Mg": 13, "O": 54, "W": 3, "Zn": 26}, "density_g_per_cm3": 5.225, "youngs_modulus_gpa": 98.009, "mean_coordination": 4.5, "mean_bond_length_angstrom": 1.982, "formation_energy_ev_per_atom": -2.029, "bulk_modulus_gpa": 103.021, "shear_modulus_gpa": 36.531, "failures": [], "structure_from_the_learned_potential": {"cubic_cell_side_angstrom": 10.585, "positions_angstrom": {"Ga": [[3.102, 6.622, 9.0], [9.548, 4.736, 4.872], [2.014, 2.146, 1.533], [10.135, 6.442, 2.396]], "Mg": [[0.031, 10.352, 1.759], [9.876, 3.055, 1.849], [1.457, 4.798, 7.339], [1.772, 6.831, 5.259], [2.176, 8.093, 1.53], [5.925, 1.161, 9.39], [7.957, 6.754, 10.311], [4.111, 3.429, 8.629], [7.276, 7.192, 4.907], [0.255, 9.982, 7.185], [3.35, 1.875, 6.203], [0.216, 1.583, 4.358], [5.97, 2.68, 6.609]], "O": [[2.421, 3.138, 7.465], [10.204, 0.036, 5.43], [5.624, 7.17, 6.228], [5.958, 8.857, 4.272], [9.26, 7.303, 3.831], [9.348, 4.786, 2.921], [9.432, 2.905, 5.04], [4.803, 7.096, 9.496], [4.631, 10.355, 10.006], [3.272, 5.388, 4.563], [6.193, 0.606, 3.137], [9.149, 3.132, 10.561], [8.256, 8.709, 5.981], [0.673, 5.114, 5.518], [7.107, 8.264, 9.482], [1.998, 2.076, 4.797], [4.721, 2.925, 5.057], [5.42, 4.485, 7.351], [9.629, 6.908, 0.72], [8.293, 5.699, 5.8], [3.322, 4.92, 9.699], [0.542, 1.516, 2.394], [4.262, 4.657, 1.891], [5.259, 9.447, 7.247], [6.775, 1.17, 0.588], [6.48, 3.402, 2.934], [1.933, 7.529, 10.092], [9.112, 10.492, 0.521], [0.55, 5.084, 9.024], [8.613, 6.163, 8.507], [6.284, 6.259, 3.436], [10.228, 8.725, 8.691], [0.683, 9.15, 3.31], [2.067, 2.221, 10.264], [3.721, 1.558, 2.019], [0.261, 8.085, 5.915], [6.866, 9.063, 1.526], [1.698, 9.915, 0.827], [7.296, 1.436, 5.87], [6.923, 5.327, 0.479], [4.727, 1.666, 7.775], [8.74, 9.828, 3.277], [3.232, 8.149, 5.07], [1.302, 3.918, 1.676], [7.946, 3.378, 8.045], [4.098, 0.136, 5.25], [2.675, 6.351, 7.223], [4.1, 8.503, 1.627], [2.022, 10.413, 8.018], [5.443, 3.084, 10.108], [7.618, 0.403, 8.576], [8.586, 1.646, 2.544], [1.368, 6.683, 2.678], [10.222, 1.271, 8.047]], "W": [[7.474, 0.213, 1.927], [9.896, 9.021, 4.448], [4.695, 9.017, 5.499]], "Zn": [[1.443, 1.777, 8.498], [7.552, 2.235, 4.114], [1.657, 4.168, 10.336], [9.423, 4.304, 8.932], [8.935, 2.105, 6.82], [0.084, 6.938, 9.659], [9.293, 7.364, 7.084], [5.585, 7.813, 2.579], [7.283, 3.564, 10.185], [6.025, 7.669, 8.038], [2.164, 3.874, 4.815], [8.567, 9.472, 9.5], [7.373, 5.045, 2.369], [5.207, 2.853, 1.457], [7.436, 10.296, 6.754], [4.542, 1.475, 3.81], [9.086, 1.374, 9.67], [4.331, 5.665, 6.278], [5.475, 8.692, 10.57], [5.052, 4.578, 3.795], [4.968, 5.343, 0.165], [1.424, 9.418, 9.594], [2.567, 5.234, 2.444], [3.9, 10.51, 8.247], [7.256, 5.122, 7.356], [3.621, 10.406, 1.063]]}}, "structure_relaxed_by_dft": {"cubic_cell_side_angstrom": 10.564, "positions_angstrom": {"Ga": [[3.092, 6.621, 8.98], [9.529, 4.726, 4.872], [2.006, 2.142, 1.536], [10.114, 6.431, 2.398]], "Mg": [[0.04, 10.334, 1.758], [9.856, 3.054, 1.852], [1.45, 4.798, 7.319], [1.772, 6.831, 5.236], [2.175, 8.076, 1.527], [5.91, 1.159, 9.369], [7.936, 6.748, 10.301], [4.095, 3.423, 8.617], [7.266, 7.179, 4.887], [0.269, 9.947, 7.17], [3.351, 1.854, 6.195], [0.225, 1.582, 4.363], [5.961, 2.684, 6.602]], "O": [[2.421, 3.139, 7.433], [10.182, 0.045, 5.432], [5.598, 7.173, 6.193], [5.947, 8.835, 4.233], [9.22, 7.293, 3.826], [9.332, 4.768, 2.922], [9.422, 2.892, 5.045], [4.803, 7.083, 9.468], [4.624, 10.335, 9.984], [3.271, 5.384, 4.554], [6.154, 0.598, 3.103], [9.139, 3.141, 10.551], [8.234, 8.692, 5.966], [0.679, 5.112, 5.503], [7.1, 8.247, 9.45], [2.019, 2.052, 4.774], [4.712, 2.935, 5.059], [5.41, 4.485, 7.35], [9.608, 6.899, 0.718], [8.273, 5.696, 5.804], [3.309, 4.912, 9.674], [0.526, 1.516, 2.402], [4.247, 4.646, 1.882], [5.291, 9.438, 7.221], [6.777, 1.167, 0.562], [6.47, 3.386, 2.927], [1.922, 7.521, 10.086], [9.102, 10.461, 0.528], [0.547, 5.082, 8.997], [8.592, 6.148, 8.503], [6.285, 6.233, 3.431], [10.213, 8.703, 8.665], [0.66, 9.145, 3.306], [2.062, 2.23, 10.243], [3.715, 1.556, 2.02], [0.255, 8.074, 5.903], [6.865, 9.028, 1.508], [1.702, 9.903, 0.837], [7.271, 1.434, 5.856], [6.911, 5.314, 0.473], [4.717, 1.667, 7.761], [8.685, 9.828, 3.293], [3.221, 8.137, 5.027], [1.283, 3.92, 1.681], [7.928, 3.359, 8.039], [4.1, 0.139, 5.259], [2.659, 6.355, 7.198], [4.094, 8.468, 1.609], [2.026, 10.382, 7.987], [5.42, 3.072, 10.084], [7.605, 0.413, 8.562], [8.561, 1.649, 2.527], [1.364, 6.683, 2.691], [10.213, 1.251, 8.04]], "W": [[7.461, 0.209, 1.918], [9.851, 9.015, 4.451], [4.693, 8.989, 5.474]], "Zn": [[1.451, 1.774, 8.479], [7.543, 2.226, 4.107], [1.646, 4.18, 10.331], [9.402, 4.302, 8.924], [8.918, 2.065, 6.816], [0.082, 6.928, 9.628], [9.271, 7.334, 7.063], [5.582, 7.776, 2.554], [7.264, 3.544, 10.165], [6.021, 7.652, 8.009], [2.181, 3.856, 4.826], [8.553, 9.455, 9.477], [7.375, 5.022, 2.358], [5.196, 2.841, 1.453], [7.369, 10.267, 6.749], [4.531, 1.473, 3.814], [9.068, 1.381, 9.663], [4.321, 5.657, 6.265], [5.472, 8.677, 10.541], [5.049, 4.57, 3.787], [4.956, 5.337, 0.163], [1.421, 9.414, 9.581], [2.56, 5.224, 2.466], [3.903, 10.466, 8.218], [7.24, 5.113, 7.364], [3.635, 10.383, 1.076]]}}, "run_times": ["melt and quench on the learned potential PET-MAD-S 1.6 (with VASP's single points, to correct its pressure), 6 runs (99 to 102 atoms): 1,449 to 3,388 s each on 16 vCPUs (AMD EPYC, Intel Xeon).", "r²SCAN+rVV10 relaxation in VASP, 6 runs (99 to 102 atoms): 469 to 1,205 s each on 16 vCPUs (AMD EPYC, Intel Xeon).", "r²SCAN response to a field in VASP, 4 runs (99 to 102 atoms): 1,903 to 2,689 s each on 16 vCPUs (AMD EPYC).", "r²SCAN+rVV10 force constants in VASP, 4 runs (99 to 102 atoms): 971 to 1,442 s each on 16 vCPUs (AMD EPYC).", "r²SCAN+rVV10 elastic constants in VASP, 6 runs (99 to 102 atoms): 1,736 to 2,709 s each on 16 vCPUs (AMD EPYC, Intel Xeon).", "HSE06 levels in VASP, 4 runs (99 to 102 atoms): 224 to 425 s each on 16 vCPUs (AMD EPYC).", "r²SCAN optical spectrum in VASP, 4 runs (99 to 102 atoms): 1,282 to 1,826 s each on 16 vCPUs (AMD EPYC, Intel Xeon)."]}